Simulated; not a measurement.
{"formula": "Ba3NbO6", "space_group": "P1", "property": "electric field gradients and quadrupole couplings", "method": {"name": "r²SCAN", "program": "dft", "known_error": "In our tests on 74 crystals, none a known magnet or with a U, 83 quadrupole couplings lay typically 10% from the measured ones, but small ones can be far off, and in four salts with nearly degenerate d orbitals Fe's Mössbauer splittings were mostly 1.6 to 3 times too large."}, "notes": ["The gradients are for atoms at rest. Vzz is the tensor's principal value of largest size. A coupling is the size of eQVzz/h, for the isotope's tabulated quadrupole moment Q (Stone, IAEA, INDC(NDS)-0833, 2021). A site's number counts its element's sites in the structure's order.", "The gradients are those of the magnetic state, whose order, uneven filling of the orbitals or slight distortion can give a site a gradient or an asymmetry that the structure's symmetry forbids. Where it makes a site's atoms differ, the largest is given. An NQR line leaves out the hyperfine field of that order, which would split it.", "The remaining notes are on the crystal's structure and ground state.", "Where the moments lie on non-metals, the gap in r²SCAN can be far narrower than a hybrid functional's.", "r²SCAN can choose the wrong magnetic order, or give one to a crystal that really has none."], "caution": "Some of these results are doubtful; see the notes after them.", "values": {"sites": {"Ba1": {"Vzz_1e21_V_per_m2": 8.67, "asymmetry": 0.5, "isotope": "137Ba", "quadrupole_coupling_size_MHz": 49.5, "highest_NQR_line_MHz": 25.8}, "Ba2": {"Vzz_1e21_V_per_m2": -10.8, "asymmetry": 0.79, "isotope": "137Ba", "quadrupole_coupling_size_MHz": 61.8, "highest_NQR_line_MHz": 34.0}, "Ba3": {"Vzz_1e21_V_per_m2": 7.41, "asymmetry": 0.79, "isotope": "137Ba", "quadrupole_coupling_size_MHz": 42.3, "highest_NQR_line_MHz": 23.2}, "Nb": {"Vzz_1e21_V_per_m2": 5.12, "asymmetry": 0.9, "Vzz_axis": "at 23° to its shortest bond (to O)", "isotope": "93Nb", "quadrupole_coupling_size_MHz": 39.6, "highest_NQR_line_MHz": 6.14}, "O1": {"Vzz_1e21_V_per_m2": 1.24, "asymmetry": 0.62, "isotope": "17O", "quadrupole_coupling_size_MHz": 0.769, "highest_NQR_line_MHz": 0.217}, "O2": {"Vzz_1e21_V_per_m2": 14.4, "asymmetry": 0.23, "isotope": "17O", "quadrupole_coupling_size_MHz": 8.93, "highest_NQR_line_MHz": 2.65}, "O3": {"Vzz_1e21_V_per_m2": 11.1, "asymmetry": 0.01, "isotope": "17O", "quadrupole_coupling_size_MHz": 6.85, "highest_NQR_line_MHz": 2.06}, "O4": {"Vzz_1e21_V_per_m2": 1.92, "asymmetry": 0.14, "isotope": "17O", "quadrupole_coupling_size_MHz": 1.19, "highest_NQR_line_MHz": 0.355}, "O5": {"Vzz_1e21_V_per_m2": 2.1, "asymmetry": 0.51, "isotope": "17O", "quadrupole_coupling_size_MHz": 1.3, "highest_NQR_line_MHz": 0.372}, "O6": {"Vzz_1e21_V_per_m2": -1.41, "asymmetry": 0.25, "isotope": "17O", "quadrupole_coupling_size_MHz": 0.871, "highest_NQR_line_MHz": 0.258}}}, "structure": {"cell": {"a": 6.105, "b": 6.125, "c": 6.422, "alpha": 61.35, "beta": 61.5, "gamma": 61.22}, "sites": [["Ba", "1a", 0, 0, 0], ["Ba", "1a", 0.2155, 0.2688, 0.2811], ["Ba", "1a", 0.4578, 0.5027, 0.5597], ["Nb", "1a", 0.7297, 0.7628, 0.754], ["O", "1a", 0.4335, 0.9141, 0.6162], ["O", "1a", 0.4518, 0.6162, 0.1041], ["O", "1a", 0.5121, 0.0171, 0.9593], ["O", "1a", 0.8624, 0.4571, 0.6536], ["O", "1a", 0.9048, -0.0029, 0.4729], ["O", "1a", 0.9976, 0.594, 0.9234]], "relaxed_in": "r²SCAN", "starting_structure": "a calculated one from the Alexandria database"}, "ground_state": {"method": "r²SCAN", "program": "dft", "energy_above_hull_meV_per_atom": 93, "magnetic_order": "ferromagnetic", "kind_of_order_is_decided_in_this_method": false}, "notes_on_the_results": {"notes": ["By Löwdin's projections, Nb's d orbitals hold 3.07 electrons, and dxy + dx²−y² − (dxz + dyz)/2 − dz² is 0.00, with z along the axis of Vzz. These counts move charge from anions to cations, so they compare only between sites with like neighbours, and to about 0.03 electron. A positive imbalance makes Vzz more positive, but uneven p orbitals, which aren't counted, often outweigh it.", "Where the asymmetry is near 1, Vzz's sign and axis say little.", "The remaining notes are on the crystal's structure and ground state.", "The magnetic order is undecided, since the lowest states are too close to rank with confidence.", "The gap depends on the order: in r²SCAN and on the same k-points, another state, with opposed spins and no net moment, has a gap that is 0.05 eV wider."]}, "run_times": {"this_property": ["r²SCAN single point with electric field gradients (10 atoms, 210 k-points, spin-polarised): 32 s on 16 vCPUs (AMD EPYC).", "r²SCAN single point (10 atoms, 210 k-points, spin-polarised): 42 s on 16 vCPUs (AMD EPYC).", "Together these used 20 vCPU-minutes."]}}